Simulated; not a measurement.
{"formula": "CsPd(SO4)2", "space_group": "P-1", "property": "magnetic ground state among collinear orders", "method": {"name": "r²SCAN", "program": "dft", "known_error": "On insulators without a U in our tests, it told rightly whether a magnet has a net moment or is an antiferromagnet in 124 of 135, missed measured ordered moments by 0.4 μB on average, and gave an order to 9 of 22 that really have none. Its competing phases and elements may have used any of our builds. Put on one zero, their energies agreed within 0.13 meV per atom in nine of ten, but about one magnetic run in fifty ended in another state."}, "notes": ["The moments are spins alone, and a site's is that within a sphere whose radius is about 0.4 of its atom's shortest bond.", "A label such as O1 counts that element's sites, in the structure's order."], "caution": "Some of these results are doubtful; see the notes after them.", "values": {"magnetic_order": "ferromagnetic", "kind_of_order_is_decided_in_this_method": false, "net_moment_μB_per_formula_unit": 1.0, "magnetisation_T": 0.061, "site_moments_μB": {"Pd": 0.37, "O1": 0.07, "O2": 0.09, "O3": 0.03, "O4": 0.03}, "list_of_orders": [{"order": "spins opposed in none of the Pd–Pd pairs at 4.23 Å, none at 5.17 Å and all at 9.20 Å", "energy_meV_per_magnetic_atom": 0.0}, {"order": "parallel spins", "energy_meV_per_magnetic_atom": 0}, {"order": "spins opposed in none of the Pd–Pd pairs at 4.23 Å, all at 5.17 Å and all at 9.20 Å", "energy_meV_per_magnetic_atom": 0.2}, {"order": "spins opposed in none of the Pd–Pd pairs at 4.23 Å, all at 5.17 Å and none at 9.20 Å", "energy_meV_per_magnetic_atom": 0.2}, {"order": "spins opposed in all of the Pd–Pd pairs at 4.23 Å, none at 5.17 Å and none at 9.20 Å", "energy_meV_per_magnetic_atom": 14.6}]}, "structure": {"cell": {"a": 4.225, "b": 5.166, "c": 9.198, "alpha": 77.67, "beta": 89.74, "gamma": 75.53}, "sites": [["Cs", "1a", 0, 0, 0], ["Pd", "1g", 0, 0.5, 0.5], ["S", "2i", 0.4599, 0.6268, 0.7246], ["O", "2i", 0.2165, 0.7293, 0.5903], ["O", "2i", 0.2418, 0.5746, 0.3193], ["O", "2i", 0.3302, 0.4687, 0.8487], ["O", "2i", 0.4515, 0.1355, 0.2474]], "relaxed_in": "r²SCAN", "starting_structure": "a calculated one from the Alexandria database"}, "ground_state": {"method": "r²SCAN", "program": "dft", "energy_above_hull_meV_per_atom": 33}, "notes_on_the_results": {"notes": ["By their coarse meshes of k-points, the list's energies can be several meV off.", "The crystal lies 33 meV per atom above another structure of this formula, one from Alexandria in space group C2/m.", "The magnetic order is undecided, since the lowest states are too close to rank with confidence. One of them has opposed spins and no net moment, and the values are for another.", "This is the lowest state found from ten collinear starts. The list's distances and energies, per Pd, are from rougher runs with fewer k-points, on the structure relaxed from parallel spins. With the full k-points, and relaxed only where that promised a gain, the best other state lies within 0.1 meV per Pd of it. The list leaves out further states, from +6.2 up.", "Without a U, the gap in r²SCAN of a compound with moments on an open d shell can be several times too narrow."]}}